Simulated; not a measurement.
{"formula": "Sn3As", "space_group": "Pmm2", "property": "relaxed structure and formation energy", "method": {"name": "r²SCAN+rVV10", "program": "dft"}, "notes": ["A learned potential took the relaxation's first steps, and DFT finished it. No distortion of lower symmetry was looked for, except any that an order of spins or orbitals brings, so the crystal may be unstable against one.", "The values with spin–orbit coupling rest on a further run, with no atom moved. All the others leave it out.", "The hull is built from a list of measured and predicted phases of these elements, in the same method. Most of those were relaxed by a learned potential and then loosely by DFT, which in a few left the potential's cell as it was.", "The states at the Fermi level are averaged over about 0.1 eV.", "A label such as Sn1 counts that element's sites, in the structure's order."], "values": {"formation_energy_eV_per_atom": 0.033, "energy_above_hull_meV_per_atom": 84, "cohesive_energy_eV_per_atom": 3.33, "band_gap_eV": 0.0, "states_at_fermi_level_per_eV_per_atom": 0.39, "unenhanced_sommerfeld_coefficient_mJ_per_K2_per_mol_of_atoms": 0.92, "density_g_per_cm3": 6.77, "volume_Å3_per_atom": 26.43, "magnetic_order": "none", "formation_energy_with_spin_orbit_eV_per_atom": 0.036, "band_gap_with_spin_orbit_eV": 0.0, "states_at_fermi_level_with_spin_orbit_per_eV_per_atom": 0.39, "dimensions_of_bonding": 3, "is_polar": true, "nearest_neighbours_Å": {"Sn–As": 2.72, "Sn–Sn": 2.96}, "neighbours": {"Sn1": "6 Sn (2 at 2.96, 2 at 2.99 and 2 at 3.08 Å) [octahedron, angles 80 to 100°]", "Sn2": "4 As (2 at 2.72 and 2 at 3.38 Å) and 2 Sn at 2.96 Å", "Sn3": "2 As at 2.89 Å and 4 Sn (2 at 2.99 and 2 at 3.08 Å)", "As": "6 Sn (2 at 2.72, 2 at 2.89 and 2 at 3.38 Å)"}, "lowest_mixture_of_other_formulas": [{"formula": "Sn4As3", "space_group": "R-3m", "share_of_atoms": 0.583, "formation_energy_eV_per_atom": -0.087, "structure_is_from": "the Materials Project"}, {"formula": "Sn", "share_of_atoms": 0.417}], "energy_above_that_mixture_meV_per_atom": 84}, "structure": {"cell": {"a": 4.122, "b": 5.76, "c": 4.453}, "sites": [["Sn", "1a", 0, 0, 0], ["Sn", "1b", 0, 0.5, 0.1579], ["Sn", "1c", 0.5, 0, 0.515], ["As", "1d", 0.5, 0.5, 0.5575]], "relaxed_in": "r²SCAN+rVV10", "before_relaxation": {"source": "a calculated one from the Alexandria database", "space_group": "Pmm2", "cell": {"a": 4.07, "b": 5.936, "c": 4.537}, "sites": [["Sn", "1a", 0, 0, 0], ["Sn", "1b", 0, 0.5, 0.123], ["Sn", "1c", 0.5, 0, 0.5072], ["As", "1d", 0.5, 0.5, 0.535]]}}, "notes_on_the_results": {"notes": ["Through its 4 As, Sn2 shares edges with 4 Sn, and corners with 12 Sn (Sn–As–Sn 88 to 168°). Through its 2 As, Sn3 shares corners with 10 Sn (Sn–As–Sn 88 to 172°).", "The formation energy is relative to grey Sn and grey As.", "Another structure of this formula, one from the Materials Project in space group P6_3/mmc, lies 223 meV per atom above the crystal.", "No lower state came from starting with parallel or opposed spins."], "on_the_method": {"known_error": "On compounds with a large volume per atom in our tests, it missed measured formation enthalpies by 0.06 eV per atom and volumes by 1.7% on average. Its competing phases and elements may have used any of our builds. Put on one zero, their energies agreed within 0.13 meV per atom in nine of ten, but about one magnetic run in fifty ended in another state."}}, "run_times": {"relaxation_and_ground_state": ["The learned potential PET-MAD, first guess at the structure, which DFT may not use (4 atoms): 12 s on 4 vCPUs (AMD EPYC).", "r²SCAN+rVV10 single point, 10 runs: from 6 s (4 atoms, 288 k-points, light settings) to 25 s (8 atoms, 144 k-points, spin-polarised, light settings) on 4 vCPUs, summing to 2.4 min.", "r²SCAN+rVV10 relaxation (4 atoms, 350 k-points, 6 steps): 27 s on 4 vCPUs (Intel Xeon).", "r²SCAN+rVV10 relaxation (4 atoms, 1,920 k-points, 7 steps): 42 s on 16 vCPUs (Intel Xeon).", "r²SCAN+rVV10 single point with band energies (4 atoms, 420 k-points, bands at 354 k-points): 6 s on 16 vCPUs (AMD EPYC).", "r²SCAN+rVV10 single point with density of states (4 atoms, 1,372 k-points): 10 s on 16 vCPUs (AMD EPYC).", "r²SCAN+rVV10+SOC single point with density of states (4 atoms, 1,372 k-points): 47 s on 16 vCPUs (Intel Xeon).", "Together these used 40 vCPU-minutes."]}}